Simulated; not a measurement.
{"formula": "AgCu3O2", "space_group": "R-3m", "property": "point defect", "of": {"defect": "Cu on Ag's site"}, "method": {"name": "HSE06 supercell at one k-point, with the atoms held where r²SCAN left them after a search in PBEsol, and corrected for its size", "program": "VASP 6.6.1, with our DFT code for the band gap and the permittivities, and pydefect 0.10.1 for the correction"}, "notes": ["Charges from +2 to −2 were calculated, in a supercell of 54 atoms whose images lie 9.8 Å apart. There, at one mean-value k-point, away from Γ, VASP relaxed twelve defect structures with PBEsol, and then, with r²SCAN, the best at each charge that the defect held. A relaxation stops, often at its first step in the second functional, once it is predicted to gain under 4 meV more in the first or 8 meV in the second, and that gain is counted. One that runs out of steps may have up to 50 meV left. The size correction (after Kumagai and Oba) uses a static permittivity of 7.6 to 10.5 by axis.", "VASP then ran HSE06 on one of the defect's structures and on the perfect cell, with the atoms held. Those are the states that were stable in r²SCAN or might become so, with any other spin that lay lowest in PBEsol but that neither of the two could hold, and the hybrid hasn't tested any other charge. The valence-band top is the perfect cell's highest level, moved by r²SCAN's step from its k-point to the true top, and the gap of 1.9 eV is HSE06's by our DFT code.", "Where Cu has a partly filled d or f shell, its levels are less sure, since its structures and spins come from semilocal functionals, and a hybrid too can misplace such a shell.", "An electron that might trap itself beside it wasn't sought. Only the nearest neighbours are listed, so longer bonds may be left out.", "The remaining notes are on the crystal's structure and ground state.", "r²SCAN binds monovalent Cu in oxides too weakly against divalent Cu and the metal, by about 0.1 eV for each Cu atom in our test against measurement. So it makes Cu₂O unstable against CuO and Cu, though the real one is stable.", "r²SCAN puts Cu's and Ag's filled d levels too high, so such a compound's gap is typically 0.8 to 1.5 eV too narrow, and can close."], "caution": "The crystal's structure or ground state is in some doubt; see the notes after the results.", "values": {"host_band_gap_eV": 1.95, "stable_charges": [0], "transition_levels": []}, "structure": {"cell": {"a": 5.671, "c": 9.123}, "sites": [["Ag", "3a", 0, 0, 0], ["Cu", "9e", 0.5, 0, 0], ["O", "6c", 0, 0, 0.2457]], "relaxed_in": "r²SCAN", "starting_structure": "a calculated one from the Open Quantum Materials Database"}, "ground_state": {"method": "r²SCAN", "program": "our DFT code", "energy_above_hull_meV_per_atom": 77, "magnetic_order": "none"}, "notes_on_the_results": {"notes": ["The defect is neutral at every Fermi level, with no level found in the gap. No positive state was found to be stable in the gap. No negative state was found to be stable in the gap.", "Counting from the valence-band top, the study from r²SCAN's energies, in the same gap, has no level in the gap.", "At a charge of 0, it has 2 O at 1.90 Å, where Ag had 2 O at 2.24 Å.", "The remaining notes are on the crystal's structure and ground state.", "The crystal's relaxation moved far from the starting structure."], "on_the_method": {"known_error": "This sort of defect wasn't checked systematically, but donors' levels deeper than 0.1 eV were 0.3 eV from measured ones on average, and anion vacancies' 0.5 eV."}}, "run_times": {"this_property": ["Our DFT code, r²SCAN single point (6 atoms, 5×5×5 k-mesh): 5 s on 4 vCPUs (Intel Xeon).", "Our DFT code, HSE06 single point with band energies (6 atoms, 175 k-points, bands at 4 k-points): 43 s on 16 vCPUs (AMD EPYC).", "Our DFT code, r²SCAN single point with band energies (6 atoms, 200 k-points, bands at 4 k-points): 5 s on 4 vCPUs (Intel Xeon).", "Our DFT code, r²SCAN DFPT Γ-point phonons, permittivity and Born charges with their ground state (6 atoms, 7×7×7 k-mesh, further k-points of its own for the field's response): 22 s on 16 vCPUs (AMD EPYC).", "pydefect, finite-size charge corrections, 10 runs: 2 to 3 s each on 4 vCPUs (AMD EPYC), summing to 23 s.", "Its runs, timed or not, include those on the perfect crystal, and the semilocal search for the defect's structures."]}}